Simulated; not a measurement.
{"formula": "Na2Cu2Se3", "space_group": "C2/m", "property": "orbital make-up of the electronic states", "method": {"name": "r²SCAN, with Löwdin's projections of the states", "program": "our DFT code", "known_error": "In our tests on 61 crystals, our DFT code and VASP agreed within 0.05 eV on a centre and 1 point on a share nine times in ten, but another choice of orbitals often changes a share by 10 to 60% of itself, and typically moves a centre by 0.1 eV, or by 0.3 for an early metal's d and 0.7 for a metal's p."}, "notes": ["Our DFT code projects the states on free atoms' orbitals, made orthogonal by Löwdin's method, and our own script averages over energy, so counts and shares are approximate.", "A shell's centre is the mean energy of the middle 80% of its filled states, over all its element's atoms, and its marks are the means around their 10% and 90% points. Its count includes its share of the bonds, so a formally empty shell has one too.", "Energies are from the Fermi level, and states are counted down to −12 eV, or −17 for Se 4p. A shell may have gaps between its marks, so its centre is a mean and needn't be a level. Weight in a distant band can pull a mark far out, and the centre too.", "Densities of states are of both spins, and are converged to about 5%, except beside narrow peaks and in dips. Those at the Fermi level are averaged over about 0.1 eV, so beside a steep edge they take in its tail.", "The rest of the states lies in shells that aren't named, such as most elements' outer s, or in no orbital, as between the atoms. Most metals' empty p shells aren't projected on, so their neighbours' counts and shares take in part of that weight.", "These states are calculated without spin–orbit coupling, which would split Se 4p."], "values": {"filled_shells": {"Cu 3d": {"electrons_per_atom": 9.7, "centre_eV": -2.28, "lower_mark_eV": -3.8, "upper_mark_eV": -0.9}, "Se 4p": {"electrons_per_atom": 4.9, "centre_eV": -2.97, "lower_mark_eV": -5.0, "upper_mark_eV": -0.5}}, "states_at_the_fermi_level_per_eV_per_atom": 0.53, "mean_states_per_eV_per_atom_in_ranges_from_the_fermi_level": {"−1.5 to 0 eV": 0.77, "−0.3 to 0 eV": 0.67, "0 to 0.3 eV": 0.38, "0 to 1.5 eV": 0.19}, "shares_at_the_fermi_level_percent": {"Se 4p": 63, "Cu 3d": 34, "the rest": 4}, "states_at_the_fermi_level_per_eV_per_atom_of_its_element": {"Cu 3d": 0.63, "Se 4p": 0.78}}, "structure": {"cell": {"a": 15.761, "b": 3.957, "c": 11.275, "beta": 124.85}, "sites": [["Na", "4i", 0.1146, 0, 0.4631], ["Na", "4i", 0.2323, 0, 0.836], ["Cu", "4i", 0.0823, 0, 0.154], ["Cu", "4i", 0.4747, 0, 0.1873], ["Se", "4i", 0.1082, 0, 0.9575], ["Se", "4i", 0.3393, 0, 0.6979], ["Se", "4i", 0.4346, 0, 0.368]], "relaxed_in": "r²SCAN", "starting_structure": "a calculated one from the Alexandria database"}, "ground_state": {"method": "r²SCAN", "program": "our DFT code", "energy_above_hull_meV_per_atom": 21, "magnetic_order": "none"}, "notes_on_the_results": {"notes": ["Within 1.5 eV of the Fermi level the density of states, per eV and atom and averaged over about 0.1 eV, is highest (0.93) at −0.45 eV. Unaveraged, it is under 0.002, as in a gap or a very light band, from about +0.63 to +1.03 eV."]}, "run_times": {"this_property": ["Our DFT code, r²SCAN single point with density of states (14 atoms, 10×10×10 k-mesh, 18×18×18 k-mesh for the density of states): 7.5 min on 16 vCPUs (Intel Xeon)."]}}